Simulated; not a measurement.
{"formula": "Zr3MnRu4", "space_group": "P4/mmm", "property": "orbital make-up of the electronic states", "method": {"name": "r²SCAN, with Löwdin's projections of the states", "program": "our DFT code", "known_error": "In our tests on 61 crystals, our DFT code and VASP agreed within 0.05 eV on a centre and 1 point on a share nine times in ten, but another choice of orbitals often changes a share by 10 to 60% of itself, and typically moves a centre by 0.1 eV, or by 0.3 for an early metal's d and 0.7 for a metal's p."}, "notes": ["Our DFT code projects the states on free atoms' orbitals, made orthogonal by Löwdin's method, and our own script averages over energy, so counts and shares are approximate.", "A shell's centre is the mean energy of the middle 80% of its filled states, over all its element's atoms, and its marks are the means around their 10% and 90% points. Its count includes its share of the bonds, so a formally empty shell has one too.", "Energies are from the Fermi level, and states are counted down to −12 eV, or −17 for Zr 4d. A shell may have gaps between its marks, so its centre is a mean and needn't be a level. Weight in a distant band can pull a mark far out, and the centre too.", "Densities of states are of both spins, and are converged to about 5%, except beside narrow peaks and in dips. Those at the Fermi level are averaged over about 0.1 eV, so beside a steep edge they take in its tail.", "The rest of the states lies in shells that aren't named, such as most elements' outer s, or in no orbital, as between the atoms. Most metals' empty p shells aren't projected on, so their neighbours' counts and shares take in part of that weight.", "The remaining notes are on the crystal's structure and ground state.", "A non-collinear magnetic order, of which none was calculated, may be lower.", "r²SCAN can give a metal moments that are too large, or that the real one lacks, and can choose the wrong order."], "structure": {"cell": {"a": 3.234, "c": 12.61}, "sites": [["Zr", "1a", 0, 0, 0], ["Zr", "2g", 0, 0, 0.2624], ["Mn", "1b", 0, 0, 0.5], ["Ru", "2h", 0.5, 0.5, 0.1281], ["Ru", "2h", 0.5, 0.5, 0.3844]], "relaxed_in": "r²SCAN", "starting_structure": "a calculated one from the Alexandria database"}, "values": {"filled_shells": {"Zr 4d": {"electrons_per_atom": 2.9, "centre_eV": -2.66, "lower_mark_eV": -4.2, "upper_mark_eV": -0.9}, "Mn 3d": {"electrons_per_atom": 5.4, "centre_eV": -2.77, "lower_mark_eV": -4.2, "upper_mark_eV": -0.8}, "Ru 4d": {"electrons_per_atom": 7.4, "centre_eV": -2.35, "lower_mark_eV": -4.0, "upper_mark_eV": -0.8}}, "states_at_the_fermi_level_per_eV_per_atom": 0.41, "mean_states_per_eV_per_atom_in_ranges_from_the_fermi_level": {"−1.5 to 0 eV": 0.98, "−0.3 to 0 eV": 0.54, "0 to 0.3 eV": 0.31, "0 to 1.5 eV": 0.57}, "shares_at_the_fermi_level_percent": {"Ru 4d": 44, "Zr 4d": 25, "Mn 3d": 9, "the rest": 22}, "states_at_the_fermi_level_per_eV_per_atom_of_its_element": {"Zr 4d": 0.27, "Mn 3d": 0.29, "Ru 4d": 0.36}}, "ground_state": {"method": "r²SCAN", "program": "our DFT code", "energy_above_hull_meV_per_atom": 27, "magnetic_order": "antiferromagnetic"}, "notes_on_the_results": {"notes": ["Within 1.5 eV of the Fermi level the density of states, per eV and atom and averaged over about 0.1 eV, is highest (1.57) at the lower end of that range. Within 1.5 eV of the Fermi level it is lowest (0.25) at +0.25 eV."]}, "run_times": {"this_property": ["Our DFT code, r²SCAN single point with density of states (32 atoms, 96 k-points, 588-point k-mesh for the density of states, spin-polarised): 3.9 min on 16 vCPUs (AMD EPYC)."]}}